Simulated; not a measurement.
{"formula": "Zr3CN2", "space_group": "P-3m1", "property": "band gap", "method": {"name": "HSE06, without phonons or spin–orbit coupling", "program": "dft", "known_error": "In our tests HSE06 closed several narrow gaps, of up to 0.3 eV, and an optical one of 0.75 eV. A zero can also be false where the real crystal has a lower symmetry."}, "notes": ["The calculation keeps the crystal's symmetry, so it could miss a gap that needs orbitals or charges to order, or atoms to pair."], "caution": "The crystal's structure or ground state is in some doubt; see the notes after the results.", "values": {"band_gap_eV": 0.0}, "structure": {"cell": {"a": 3.274, "c": 8.022}, "sites": [["Zr", "1a", 0, 0, 0], ["Zr", "2d", "1/3", "2/3", 0.3354], ["C", "1b", 0, 0, 0.5], ["N", "2d", "1/3", "2/3", 0.8393]], "relaxed_in": "r²SCAN", "starting_structure": "a calculated one, made by putting other elements into a structure from the Materials Project or the Crystallography Open Database and relaxing it with the learned potential PET-OMat"}, "ground_state": {"method": "r²SCAN", "program": "dft", "energy_above_hull_meV_per_atom": 14, "band_gap_eV": 0.0, "magnetic_order": "none"}, "notes_on_the_results": {"notes": ["The remaining notes are on the crystal's structure and ground state.", "The crystal lies 14 meV per atom above another structure of this formula, one from Alexandria in space group Immm."]}, "run_times": {"this_property": ["HSE06 single point with band energies (6 atoms, 243 k-points, bands at 6 k-points): 50 s on 16 vCPUs (AMD EPYC)."]}}